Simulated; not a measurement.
{"formula": "K2AuVS4", "space_group": "Fddd", "property": "Bader charges", "method": {"name": "r²SCAN+rVV10, with Bader's analysis of the density", "program": "our DFT code", "known_error": "In our tests on over 100 crystals, our DFT code's and VASP's mean charges of an element differed by 0.01 e in the median, and by about 0.3 e at most, in perchlorates, where our DFT code's match a calculation with all the electrons."}, "notes": ["A Bader charge is not an oxidation state: in a salt it's usually smaller, and in an alloy it also counts how the atoms share the space.", "Our own script averages the atoms' charges, and gives any maximum of the density on a bond between two like atoms of a non-metal or metalloid to those atoms.", "The values leave out spin–orbit coupling."], "caution": "The crystal's structure or ground state is in some doubt; see the notes after the results.", "values": {"mean_charges_e": {"K": 0.85, "Au": 0.02, "V": 1.56, "S": -0.82}, "mean_basin_volumes_Å3": {"K": 22.4, "Au": 24.5, "V": 9.4, "S": 31.0}}, "structure": {"origin_choice": 2, "cell": {"a": 5.604, "b": 12.783, "c": 22.672}, "sites": [["K", "16g", 0.125, 0.125, 0.3037], ["Au", "8a", 0.125, 0.125, 0.125], ["V", "8b", 0.125, 0.125, 0.625], ["S", "32h", 0.0855, 0.2726, 0.8181]], "relaxed_in": "r²SCAN+rVV10", "starting_structure": "a calculated one from the Alexandria database"}, "ground_state": {"method": "r²SCAN+rVV10", "program": "our DFT code", "energy_above_hull_meV_per_atom": 58, "magnetic_order": "none"}, "notes_on_the_results": {"notes": ["The remaining notes are on the crystal's structure and ground state.", "At its size, the gap in r²SCAN+rVV10 is typically 20 to 40% too narrow, by our tests, and can be under half the real one."]}, "run_times": {"this_property": ["Our DFT code, r²SCAN+rVV10 single point with Bader charges (16 atoms, 120 k-points): 22 s on 16 vCPUs (Intel Xeon)."]}}